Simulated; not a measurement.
{"formula": "YRuRhP2", "space_group": "I-4m2", "property": "plasma frequency and Fermi velocity", "method": {"name": "r²SCAN", "program": "The DFT code and BoltzTraP2 26.3.1", "known_error": "In our tests on 28 metals, its plasma frequencies missed the measured ones by 13% in the median and were mostly too high, most of all in the magnets Fe and FeSn, at 1.7 and 2.6 times the measured."}, "notes": ["BoltzTraP2 interpolated the bands from 264 irreducible k-points. The sums over the Fermi surface are at 300 K, without spin–orbit coupling. The plasma frequency is Drude's, unscreened. All electrons are taken to have one mean free path λ, which isn't calculated. Correlations that make electrons heavier are left out."], "structure": {"cell": {"a": 3.982, "c": 9.711}, "sites": [["Y", "2a", 0, 0, 0], ["Ru", "2c", 0, 0.5, 0.25], ["Rh", "2d", 0, 0.5, 0.75], ["P", "4e", 0, 0, 0.3821]], "relaxed_in": "r²SCAN", "starting_structure": "a calculated one from the Alexandria database"}, "values": {"plasma_frequency_eV": 4.42, "rms_fermi_velocity_1e5_m_per_s": 5.63, "resistivity_times_mean_free_path_1e-16_ohm_m2": 14.8, "lowest_plasma_frequency_eV": 3.77, "highest_plasma_frequency_eV": 5.5, "resistivity_times_mean_free_path_along_best_axis_1e-16_ohm_m2": 10.4, "resistivity_times_mean_free_path_along_worst_axis_1e-16_ohm_m2": 18.8}, "ground_state": {"method": "r²SCAN", "program": "dft", "energy_above_hull_meV_per_atom": 42, "magnetic_order": "none"}, "notes_on_the_results": {"notes": ["The plasma frequency is 3.77 eV in the ab plane and 5.50 along c, with a root mean square of 4.42. On their own k-mesh, these sums have 0.36 states per eV and atom at the Fermi level.", "The resistivity times λ is 18.8 × 10⁻¹⁶ Ω m² in the ab plane and 10.4 along c, with a harmonic mean of 14.8."]}, "run_times": {"this_property": ["r²SCAN single point with band energies, 3 runs (5 atoms, 576 k-points): from 13 s (bands at 100 k-points) to 23 s (bands at 320 k-points) on 4 vCPUs, summing to 54 s.", "BoltzTraP2, band interpolation and Boltzmann transport, 2 runs (5 atoms, 3 bands): 5 s (100 irreducible k-points) and 5 s (264 irreducible k-points) on 4 vCPUs (AMD EPYC).", "Together these used 4.3 vCPU-minutes."]}}